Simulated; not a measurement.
{"formula": "Ag2ReBr6", "space_group": "R-3", "property": "a calculation that gave no result", "of": {"calculation": "magnetocrystalline anisotropy", "settings": {"functional": "r2SCAN", "self-consistent": false}}, "method": {"name": "magnetocrystalline anisotropy, for the crystal as relaxed in r²SCAN+rVV10", "program": "dft"}, "notes": ["The remaining notes are on the crystal's structure and ground state.", "Without a U, the gap in r²SCAN+rVV10 of a compound with moments on an open d shell can be several times too narrow.", "With spin–orbit coupling a gap in r²SCAN+rVV10 is usually too narrow, so it needn't be nearer the real one than the gap without.", "The magnetic orders were compared without spin–orbit coupling, which is strong on Re, and can change which is lowest.", "r²SCAN+rVV10 can choose the wrong magnetic order, or give one to a crystal that really has none."], "caution": "The crystal's structure or ground state is in some doubt; see the notes after the results.", "structure": {"cell": {"a": 6.871, "c": 17.711}, "sites": [["Ag", "6c", 0, 0, 0.3051], ["Re", "3a", 0, 0, 0], ["Br", "18f", 0.0317, 0.3127, 0.083]], "relaxed_in": "r²SCAN+rVV10", "starting_structure": "a calculated one, made by putting other elements into a structure from the Materials Project or the Crystallography Open Database and relaxing it with the learned potential PET-OMat"}, "ground_state": {"method": "r²SCAN+rVV10", "program": "dft", "energy_above_hull_meV_per_atom": 0, "magnetic_order": "antiferromagnetic"}, "notes_on_the_results": {"notes": ["The anisotropy is not settled, since spin–orbit coupling cants the spins or mixes the levels too strongly for second variation to hold. Second variation gives K = 0.0117 MJ/m³, which isn't given as a value. Spin–orbit coupling is added to the collinear state by second variation. In r²SCAN the spin moments within atomic spheres are Re ±1.93, Br ±0.03 μB. Without spin–orbit coupling, and on a rough k-mesh, the gap is about 1.4 eV. The finest k-mesh has 192 points, with 257 empty bands and a smearing of 0.05 eV.", "The remaining notes are on the crystal's structure and ground state.", "The crystal's relaxation moved far from the starting structure.", "A non-collinear magnetic order, of which none was calculated, is likely to be lower.", "In its magnetic order, a distortion shifts atoms by up to 0.01 Å, which is averaged out in the structure that is given."]}, "run_times": {"this_calculation": ["r²SCAN single point with force-theorem magnetic anisotropy, 2 runs (18 atoms, 24 k-points, spin-polarised): 77 s and 23 min (192-point k-mesh for the non-self-consistent bands) on 16 vCPUs (Intel Xeon).", "pymatgen, Ewald sums of magnetic dipoles: 1 s on 4 vCPUs (Intel Xeon).", "Together these used 6.4 vCPU-hours."]}}